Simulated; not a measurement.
{"formula": "Mg2ZnAs2", "space_group": "P3m1", "property": "surface energy and band edges", "of": {"face": "(1 0 -1 1)", "terminations": ["Zn, with As at 0.65 Å beneath it as cut", "Mg, with As at 0.62 Å beneath it as cut"]}, "method": {"name": "r²SCAN on a slab", "program": "dft"}, "notes": ["The cut breaks 9.5 Mg–As (2.57 to 2.91 Å) and 3.2 Zn–As (2.54 Å) bonds per nm², besides 3.2 Mg–Zn (2.98 Å) contacts, for the two new faces together.", "The slab's two sides differ, so its energy and stress are their means, and any pair of numbers is in the order of the terminations.", "The slab is bare and stoichiometric. A learned potential (PET-OMat) chose its cut."], "caution": "Some of these results are doubtful; see the notes after them.", "structure": {"cell": {"a": 4.142, "c": 6.735}, "sites": [["Mg", "1a", 0, 0, 0], ["Mg", "1b", "1/3", "2/3", 0.3626], ["Zn", "1c", "2/3", "1/3", 0.7362], ["As", "1a", 0, 0, 0.6083], ["As", "1c", "2/3", "1/3", 0.1384]], "relaxed_in": "r²SCAN", "starting_structure": "a calculated one from the Materials Project", "slab": {"atoms": 35, "thickness_A": 22.2, "surface_cell": {"a": 4.14, "b": 7.91, "gamma": 74.8}}}, "values": {"mean_surface_energy_J_per_m2": null, "ionisation_energy_eV": null, "electron_affinity_eV": null}, "ground_state": {"method": "r²SCAN", "program": "dft", "energy_above_hull_meV_per_atom": 9, "magnetic_order": "none"}, "notes_on_the_results": {"notes": ["As cut, the slab has an electric field inside, from a polar cut or from charge that passes between its sides, and it wasn't relaxed. Another termination of this face needn't have one. Such a field tilts a slab's levels, and makes its energy depend on its thickness. So its figures are unreliable, and none is given as a value.", "The remaining notes are on the crystal's structure and ground state.", "At its size, the gap in r²SCAN is typically 20 to 40% too narrow, by our tests, and can be under half the real one."], "on_the_method": {"known_error": "None applies, since it gives no value."}}, "run_times": {"this_property": ["The learned potential PET-OMat, first guess at the structure, which DFT may not use (5 atoms): 9 s on 4 vCPUs (AMD EPYC).", "The learned potential PET-OMat, screening and relaxations of candidate slabs, 4 runs (at most 128 atoms): from 28 s (1 face) to 2.6 min (12 faces) on 16 vCPUs (AMD EPYC), summing to 5.5 min.", "r²SCAN single point, 13 runs: from 18 s (40 atoms, 9 k-points, cell with vacuum) to 2.1 min (60 atoms, 63 k-points, cell with vacuum) on 16 vCPUs (AMD EPYC), summing to 11 min.", "r²SCAN single point, 13 runs: from 5 s (5 atoms, 100 k-points) to 72 s (5 atoms, 2,058 k-points) on 4 vCPUs (AMD EPYC), summing to 5.7 min.", "r²SCAN single point (5 atoms, 120 k-points): 8 s on 4 vCPUs (Intel Xeon Platinum 8488C).", "r²SCAN relaxation in a fixed cell, 6 runs (cell with vacuum): from 18 s (20 atoms, 12 k-points, 5 steps) to 63 s (60 atoms, 6 k-points, 6 steps) on 16 vCPUs (AMD EPYC), summing to 3.7 min.", "r²SCAN single point with band energies, 3 runs (cell with vacuum): from 61 s (30 atoms, 28 k-points, bands at 26 k-points) to 90 s (60 atoms, 9 k-points, bands at 16 k-points) on 16 vCPUs (AMD EPYC), summing to 3.7 min.", "r²SCAN single point with band energies, 2 runs (5 atoms, bands at 1 k-point): 5 s (75 k-points) and 6 s (196 k-points) on 4 vCPUs (AMD EPYC).", "HSE06 single point with band energies (5 atoms, 196 k-points, bands at 2 k-points): 28 s on 16 vCPUs (AMD EPYC).", "HSE06 single point, 3 runs (cell with vacuum): from 42 s (20 atoms, 12 k-points) to 81 s (25 atoms, 16 k-points) on 16 vCPUs (AMD EPYC), summing to 3.3 min.", "Together these used 7.8 vCPU-hours.", "These runs were for 5 cuts of its faces together."]}}